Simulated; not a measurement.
{"molecule": "HfH2Cl", "what": "The cross section and rate for the ionisation of chlorodihydridohafnium by electrons, with its polarisability, in the gas", "formula": "H2ClHf", "about": "Each species is calculated as one molecule in vacuum, in its lowest form found. Molecules are chosen to fill series, and some have never been made.", "series": ["The ions of MH2Cl, in the gas", "The ions of HfClX2, in the gas", "The ions of HfH2X, in the gas", "The ions of HfHₙCl, in the gas", "The ions of HfH₃₋ₙClₙ, in the gas", "The ions of HfH2Clₙ, in the gas"], "method": {"structure": "The lowest form found of the neutral, a doublet, from starts that the learned potential OrbMol-v2 proposed. It was relaxed in ωB97X-D3(BJ), in PySCF.", "cross_section": "The binary-encounter-Bethe (BEB) model of Kim and Rudd (Phys. Rev. A 50, 3954), a formula with no fitted constant, on the binding and kinetic energies of Hartree–Fock orbitals from PySCF 2.15.1. Those are in def2-TZVP. The level with the largest share (100%) of the orbital that ωB97X-D3(BJ)'s ion lacks is moved to ωB97M-V's vertical ionisation energy, as is any that lies above that, and the others keep Hartree–Fock's energies, which are often too deep. The rates depend strongly on those levels, so they're rougher than the peak. It's the total over all the ions that a collision gives, but leaves out excitation followed by autoionisation. Orbitals of like energies are listed together. Atoms beyond Ne have that basis uncontracted, and SBKJC core potentials, after Huo and Kim (Chem. Phys. Lett. 319, 576). Ionisation from those cores is left out.", "on_G₀W₀'s_levels": "The same sum, on ωB97X-D3(BJ)'s orbitals in that basis, with their binding energies from PySCF's G₀W₀ (density-fitted, by analytic continuation), and with no level moved. Each estimates a band of the photoelectron spectrum, without spin–orbit coupling, though beyond about 20 eV a real band often breaks up into satellites. Levels that DFT puts deeper than 40 eV only keep DFT's energies, and are marked so. A level's make-up is Löwdin's, in the free atoms' orbitals. Each spin has levels of its own, which only roughly stand for the ion's multiplets.", "dipole_and_polarisability": "ωB97M-V without its VV10 term, in PySCF, with all electrons in x2c-TZVPPall and diffuse functions. The polarisability is the electronic part alone, from the dipole in small static fields."}, "checks_against_measurements": ["On 1 measured peak cross section of a transition metal's compound, BEB on Hartree–Fock's levels is off by 0.30 Å² (2.0%), but that is too few to judge. BEB on G₀W₀'s levels is off by 9.7%.", "The rates, and the cross sections away from the peak, aren't checked.", "On 23 measured first photoelectron bands of transition metals' compounds (mostly closed shells), G₀W₀ is off by a mean of 0.25 eV (2.6%) and at most 0.7 eV, which passes the limit of 5% that was set beforehand. Their deeper levels aren't checked.", "On 16 measured polarisabilities (of hydrides, halides, three metallocenes and OsO4), ωB97M-V is off by a mean of 0.31 Å³ (3.6%), which passes the limit of 6% that was set beforehand, as do its trends. It had no case like this one, so this counts as unchecked."], "vertical_ionisation_energy_eV": {"ωB97M-V": 7.89, "PBE0-D3(BJ)": 7.95, "r²SCAN-D4": 8.06, "B2GP-PLYP-D3(BJ)": 7.91, "CCSD(T)": 7.87}, "Hartree–Fock_orbitals_[binding_eV,kinetic_eV,electrons]": [[8.7, 27.4, 1, "moved to the ionisation energy"], [11.3, 17.6, 2], [12.2, 16.7, 2], [13.0, 22.0, 4], [14.3, 23.4, 2], [29.2, 15.7, 2], [45.1, 43.7, 3], [46.1, 43.2, 3], [82.3, 33.1, 2]], "BEB_cross_section_Å²": {"8 eV": 0.0133, "10 eV": 0.275, "12 eV": 0.609, "15 eV": 1.99, "20 eV": 4.36, "30 eV": 6.97, "50 eV": 8.6, "70 eV": 8.74, "100 eV": 8.24, "200 eV": 6.28, "500 eV": 3.58, "1000 eV": 2.15}, "its_peak": {"eV": 63, "Å²": 8.77}, "BEB_rate_coefficient_for_Maxwellian_electrons_m³_per_s": {"kT = 2 eV": {"value": 4.1e-16, "with_the_methods'_highest_and_lowest_ionisation_energies": [3.8e-16, 4.2e-16]}, "kT = 3 eV": {"value": 2.8e-15, "with_the_methods'_highest_and_lowest_ionisation_energies": [2.7e-15, 2.8e-15]}, "kT = 5 eV": {"value": 1.6e-14, "with_the_methods'_highest_and_lowest_ionisation_energies": [1.6e-14, 1.6e-14]}, "kT = 10 eV": {"value": 7.3e-14, "with_the_methods'_highest_and_lowest_ionisation_energies": [7.2e-14, 7.3e-14]}}, "on_G₀W₀'s_levels": {"G₀W₀_levels_[binding_eV,kinetic_eV,electrons,make-up]": [[7.8, 27.5, 1, "73% Hf 5d, 24% Hf 6s"], [10.7, 18.4, 2, "70% H 1s"], [11.6, 17.3, 2, "54% H 1s"], [12.4, 22.3, 4, "88% Cl 3p"], [13.5, 23.4, 2, "76% Cl 3p"], [24.7, 15.7, 2, "90% Cl 3s"], [41.7, 43.5, 5, "98% Hf 5p", "DFT's"], [42.1, 43.3, 1, "100% Hf 5p", "DFT's"], [74.1, 33.6, 2, "99% Hf 5s", "DFT's"]], "BEB_cross_section_Å²": {"8 eV": 0.0226, "10 eV": 0.29, "12 eV": 0.772, "15 eV": 2.46, "20 eV": 4.97, "30 eV": 7.73, "50 eV": 9.42, "70 eV": 9.52, "100 eV": 8.93, "200 eV": 6.76, "500 eV": 3.84, "1000 eV": 2.3}, "its_peak": {"eV": 62, "Å²": 9.57}, "BEB_rate_coefficient_for_Maxwellian_electrons_m³_per_s": {"kT = 2 eV": 4.9e-16, "kT = 3 eV": 3.3e-15, "kT = 5 eV": 1.8e-14, "kT = 10 eV": 8.2e-14}, "agreement": "Its first level, at 7.82 eV, is 1% below ωB97M-V's vertical ionisation energy without its spin–orbit shift. Its peak is 9% above that on Hartree–Fock's levels, and its rate at kT = 3 eV is 19% above theirs."}, "in_ωB97M-V": {"dipole_moment_D": 0.5, "mean_polarisability_Å³": 9.85}, "atoms_in_ωB97X-D3(BJ)_Å": "Hf 0.000 0.000 0.000; H 0.396 -1.834 0.102; H -1.714 0.510 -0.577; Cl 1.583 1.602 0.617", "run_times": ["ωB97X-D3(BJ) relaxations of a neutral species, with its vibrations, and its single points in four functionals and with spin–orbit coupling, and its ions at that structure, its Hartree–Fock orbitals and its dipole in small fields, in PySCF (4 atoms): 295 s on 4 vCPUs (Intel Xeon).", "ωB97X-D3(BJ) single points of a neutral and its cation, with the neutral's Hartree–Fock orbitals and G0W0 levels, in PySCF (4 atoms): 17 s on 4 vCPUs (AMD EPYC)."]}